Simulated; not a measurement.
{"formula": "(C4H10O2N)Cl·H2O", "space_group": "P1", "property": "band gap", "method": {"name": "HSE06, without phonons or spin–orbit coupling, but for the values that name the coupling", "program": "dft", "known_error": "In our tests on crystals of molecules or rare-gas atoms, HSE06's gap was 2 to 4.6 eV narrower than our G₀W₀'s and 3.8 narrower than one measured band gap, though 0.3 above one edge of absorption."}, "notes": ["HSE06's band edges were sought on its k-mesh, at points where the ground state's bands lie at or near their edges, and where its own levels pointed to a narrower gap. So a place that symmetry doesn't fix is usually taken from those bands, and is only rough.", "Coordinates of k are in the reciprocal axes of the conventional cell."], "structure": {"cell": {"a": 4.874, "b": 5.87, "c": 6.591, "alpha": 104.25, "beta": 92.43, "gamma": 95.29}, "sites": [["C", "1a", 0, 0, 0], ["C", "1a", 0.0424, 0.8897, 0.7714], ["C", "1a", 0.2434, 0.9758, 0.1403], ["C", "1a", 0.4457, 0.7383, 0.3303], ["H", "1a", 0.0592, 0.7019, 0.7487], ["H", "1a", 0.1346, 0.3302, 0.5545], ["H", "1a", 0.154, 0.3374, 0.9861], ["H", "1a", 0.2301, 0.9736, 0.7248], ["H", "1a", 0.3689, 0.6057, 0.409], ["H", "1a", 0.5236, 0.9034, 0.4422], ["H", "1a", 0.6062, 0.6734, 0.2276], ["H", "1a", 0.8139, 0.3292, 0.5386], ["H", "1a", 0.8077, 0.2918, 0.9542], ["H", "1a", 0.8106, 0.9222, 0.0483], ["H", "1a", 0.8668, 0.9117, 0.6725], ["H", "1a", 0.9667, 0.3257, 0.1957], ["O", "1a", 0.2124, 0.7777, 0.2042], ["O", "1a", 0.4444, 0.1206, 0.1841], ["O", "1a", 0.9726, 0.2942, 0.4554], ["N", "1a", 0.9802, 0.258, 0.0355], ["Cl", "1a", 0.5035, 0.4241, 0.7776]], "relaxed_in": "r²SCAN+rVV10", "starting_structure": "a measured one from the Crystallography Open Database"}, "values": {"band_gap_eV": 6.61, "gap_type": "indirect, but nearly direct", "valence_top_at": "zone-boundary point k = (0, 0, 0.5)", "conduction_bottom_at": "near k = (−0.42, 0.35, 0.01)", "least_direct_gap_eV": 6.63, "least_direct_gap_at": "zone-boundary point k = (0.5, −0.5, 0)", "band_gap_with_spin_orbit_eV": 6.6}, "ground_state": {"method": "r²SCAN+rVV10", "program": "dft", "energy_above_hull_meV_per_atom": 123, "band_gap_eV": 5.48, "magnetic_order": "none"}, "notes_on_the_results": {"notes": ["The gap with spin–orbit coupling is HSE06's, less the 0.01 eV that the coupling takes from the gap in r²SCAN on this structure.", "The remaining notes are on the crystal's structure and ground state.", "Its volume ends 6% smaller than in the measured structure from which it began. The calculation leaves out thermal and zero-point expansion."]}, "run_times": {"this_property": ["HSE06 single point with band energies (21 atoms, 36 k-points, bands at 8 k-points): 18 s on 16 vCPUs (AMD EPYC).", "r²SCAN single point (21 atoms, 60 k-points): 12 s on 4 vCPUs (AMD EPYC).", "r²SCAN single point (21 atoms, 240 k-points): 12 s on 16 vCPUs (AMD EPYC).", "r²SCAN single point with band energies, 2 runs (21 atoms, 60 k-points): 8 s (bands at 60 k-points) and 10 s (bands at 200 k-points) on 16 vCPUs (AMD EPYC).", "r²SCAN+SOC single point with band energies (21 atoms, 60 k-points, with a search for the band edges over many further k-points): 26 s on 16 vCPUs (AMD EPYC).", "Together these used 21 vCPU-minutes.", "Of these, the runs added for a study of the band edges with spin–orbit coupling (methods run: r²SCAN, r²SCAN+SOC) used 16 vCPU-minutes.", "A calculation may also rest on runs that weren't added for it."]}}